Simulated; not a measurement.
{"formula": "PdPt2Zn3", "space_group": "P4/mmm", "property": "plasma frequency and Fermi velocity", "method": {"name": "r²SCAN", "program": "The DFT code and BoltzTraP2 26.3.1", "known_error": "In our tests on 28 metals, its plasma frequencies missed the measured ones by 13% in the median and were mostly too high, most of all in the magnets Fe and FeSn, at 1.7 and 2.6 times the measured."}, "notes": ["BoltzTraP2 interpolated the bands from 546 irreducible k-points. The sums over the Fermi surface are at 300 K, without spin–orbit coupling. The plasma frequency is Drude's, unscreened. All electrons are taken to have one mean free path λ, which isn't calculated. Correlations that make electrons heavier are left out."], "values": {"plasma_frequency_eV": 7.28, "rms_fermi_velocity_1e5_m_per_s": 11.9, "resistivity_times_mean_free_path_1e-16_ohm_m2": 11.5, "lowest_plasma_frequency_eV": 6.55, "highest_plasma_frequency_eV": 8.55, "resistivity_times_mean_free_path_along_best_axis_1e-16_ohm_m2": 8.5, "resistivity_times_mean_free_path_along_worst_axis_1e-16_ohm_m2": 13.9}, "structure": {"cell": {"a": 2.868, "c": 10.259}, "sites": [["Pd", "1a", 0, 0, 0], ["Pt", "2g", 0, 0, 0.3313], ["Zn", "1d", 0.5, 0.5, 0.5], ["Zn", "2h", 0.5, 0.5, 0.1649]], "relaxed_in": "r²SCAN", "starting_structure": "a calculated one from the Alexandria database"}, "ground_state": {"method": "r²SCAN", "program": "dft", "energy_above_hull_meV_per_atom": 5, "magnetic_order": "none"}, "notes_on_the_results": {"notes": ["The plasma frequency is 6.55 eV in the ab plane and 8.55 along c, with a root mean square of 7.28. On their own k-mesh, these sums have 0.20 states per eV and atom at the Fermi level.", "The resistivity times λ is 13.9 × 10⁻¹⁶ Ω m² in the ab plane and 8.50 along c, with a harmonic mean of 11.5."]}, "run_times": {"this_property": ["r²SCAN single point with band energies, 4 runs (6 atoms, 512 k-points): from 7 s (bands at 98 k-points) to 24 s (bands at 320 k-points) on 4 vCPUs (AMD EPYC), summing to 62 s.", "r²SCAN single point with band energies (6 atoms, 512 k-points, bands at 546 k-points): 10 s on 16 vCPUs (AMD EPYC).", "BoltzTraP2, band interpolation and Boltzmann transport, 3 runs (6 atoms, 7 bands): from 13 s (98 irreducible k-points) to 16 s (243 irreducible k-points) on 4 vCPUs (AMD EPYC), summing to 43 s.", "Together these used 9.7 vCPU-minutes."]}}